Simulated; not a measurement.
{"formula": "Li2Ba2AsP", "space_group": "P-6m2", "property": "refractive index and optical absorption", "method": {"name": "r²SCAN+rVV10 by independent particles, moved to HSE06's gap, without excitons, local fields, phonons or spin–orbit coupling", "program": "dft", "known_error": "In our tests on 54 crystals with direct gaps over 1.2 eV, it missed the refractive index measured below the gap by 3% on average, while Abbe numbers were about a quarter too high, and absorption near the edge was often only half the measured."}, "notes": ["The onsets share the error of HSE06's gap. In our tests on 150 semiconductors to which it gave 1 to 4 eV, HSE06 missed the measured gap by 0.3 eV on average, and was up to about 1 eV too narrow in ionic ones.", "The remaining notes are on the crystal's structure and ground state.", "The gap in r²SCAN+rVV10 is typically 20 to 30% too narrow, by our tests."], "caution": "Some of these results are doubtful; see the notes after them.", "values": {"refractive_index_at_long_wavelengths": 2.76, "electronic_permittivity": 7.61, "refractive_index_at_589_nm": 3.46, "refractive_index_at_589_nm_by_polarisation": {"across c": 3.46, "along c": 3.49}, "birefringence_at_long_wavelengths": 0.212, "birefringence_at_589_nm": 0.037, "abbe_number": null, "onset_of_direct_absorption_at_1_per_μm_eV": 1.65, "onset_above_band_gap_eV": 0.04, "onset_of_direct_absorption_at_10_per_μm_eV": 2.23, "direct_absorption_at_589_nm_per_μm": 4.2, "efficiency_of_an_ideal_solar_cell_0.5_μm_thick_by_direct_absorption_percent": 28.2}, "structure": {"cell": {"a": 4.556, "c": 8.732}, "sites": [["Li", "1a", 0, 0, 0], ["Li", "1d", "1/3", "2/3", 0.5], ["Ba", "2i", "2/3", "1/3", 0.2464], ["As", "1b", 0, 0, 0.5], ["P", "1c", "1/3", "2/3", 0]], "relaxed_in": "r²SCAN+rVV10", "starting_structure": "a calculated one from the Open Quantum Materials Database"}, "ground_state": {"method": "r²SCAN+rVV10", "program": "dft", "energy_above_hull_meV_per_atom": 2, "magnetic_order": "none"}, "notes_on_the_results": {"notes": ["Every transition is moved up by 0.30 eV, which makes the least direct gap 1.62 eV, as in HSE06. That is also its band gap, to within 0.02 eV.", "The transition across r²SCAN+rVV10's least direct gap, at Γ, is allowed: its Kane energy 2|p|²/m is 2.90 eV, as a mean over polarisations (0.05 across c and 8.6 along c). That is summed over the 3 transitions within about 0.03 eV of the lowest.", "Some polarisation reaches 1 per μm at 1.62 eV, and at 2.13 eV all of them do, a spread of 0.51 eV. By axis, it is first reached at 2.13 eV across c and 1.62 eV along c.", "Up to 9 eV, the mean ε₂, smoothed by 0.1 eV, has peaks of 9.2 at 3.4 eV, 7.8 at 4.8 eV and 8.7 at 5.7 eV.", "Light of 589 nm lies above the direct gap, so the index there is the real part of a complex one, which we haven't tested and which can change fast with the wavelength. The mean index rises by 0.1923 from 656 to 486 nm, for an Abbe number of 12.9, which doesn't count, since the crystal absorbs at or near those wavelengths.", "Sunlight (AM1.5G) offers 25.0 mA/cm² above the band gap of 1.61 eV, of which a film 500 nm thick on a mirror, with no reflection at its front, absorbs 23.3. With only the radiative loss of a perfect absorber with that gap, a film's efficiency would be 28.2%.", "Spin–orbit coupling, which is left out, narrows the band gap by 0.07 eV, and may move the onsets by as much."]}, "run_times": {"this_property": ["HSE06 single point with band energies (6 atoms, 108 k-points, bands at 2 k-points): 20 s on 16 vCPUs (Intel Xeon).", "r²SCAN+rVV10 single point with independent-particle optics (6 atoms, 144 k-points, 62 bands, k·p interpolation between the k-points): 35 s on 4 vCPUs (Intel Xeon).", "r²SCAN+rVV10 single point with independent-particle optics (6 atoms, 144 k-points, 1 k-point for the optics, 20 empty bands): 22 s on 4 vCPUs (Intel Xeon).", "Together these used 9.1 vCPU-minutes."]}}